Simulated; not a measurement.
{"formula": "Al2Si2O7", "space_group": "C2/m", "property": "band gap", "method": {"name": "HSE06, without phonons or spin–orbit coupling, but for the values that name the coupling", "program": "dft"}, "structure": {"cell": {"a": 6.014, "b": 7.963, "c": 4.63, "beta": 104.07}, "sites": [["Al", "4g", 0, 0.3137, 0], ["Si", "4i", 0.233, 0, 0.4004], ["O", "2c", 0, 0, 0.5], ["O", "4i", 0.413, 0, 0.7333], ["O", "8j", 0.2307, 0.1702, 0.2038]], "relaxed_in": "r²SCAN", "starting_structure": "a calculated one from the Open Quantum Materials Database"}, "values": {"band_gap_eV": 7.3, "gap_type": "direct", "valence_top_at": "Γ", "conduction_bottom_at": "Γ", "least_direct_gap_eV": 7.3, "band_gap_with_spin_orbit_eV": 7.3}, "ground_state": {"method": "r²SCAN", "program": "dft", "energy_above_hull_meV_per_atom": 81, "band_gap_eV": 6.22, "magnetic_order": "none"}, "notes_on_the_results": {"notes": ["Spin–orbit coupling doesn't change the gap in r²SCAN on this structure, and so is taken not to change HSE06's.", "The remaining notes are on the crystal's structure and ground state.", "Another structure of this formula, one from the Materials Project in space group C2/c, lies 73 meV per atom below the crystal."], "on_the_method": {"known_error": "In our tests on 19 crystals other than halides to which it gave over 6 eV, HSE06 missed the measured gap, mostly an edge of absorption, by 0.65 eV on average, and was usually too narrow."}}, "run_times": {"this_property": ["HSE06 single point with band energies (11 atoms, 48 k-points, bands at 4 k-points): 10 s on 16 vCPUs (AMD EPYC).", "r²SCAN+SOC single point with band energies (11 atoms, 80 k-points, with a search for the band edges over many further k-points): 8 s on 16 vCPUs (AMD EPYC).", "Together these used 4.8 vCPU-minutes.", "Of these, the runs added for a study of the band edges with spin–orbit coupling (methods run: r²SCAN+SOC) used 2.1 vCPU-minutes.", "A calculation may also rest on runs that weren't added for it."]}}